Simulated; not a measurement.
{"formula": "BiInO3", "space_group": "Pcca", "property": "Seebeck coefficient against doping and temperature", "of": {"carriers": "holes"}, "method": {"name": "Boltzmann equation at a constant relaxation time, on r²SCAN's bands with spin–orbit coupling", "program": "The DFT code and BoltzTraP2 26.3.1", "known_error": "In our only tests with gaps over 1 eV in r²SCAN, on three oxides and TiCoSb, whose gaps reach 2.2 eV, it fell short of all 14 measured coefficients, typically by a third. Our checks add no k-points between the lines that a note describes, so a value can occasionally be off by several times what they show, above all where many bands cross near an edge, as in a supercell."}, "notes": ["Each mass is that of one parabolic band with as many holes and the same conductivity or Seebeck coefficient.", "The values without an axis are for grains of all orientations side by side.", "While one sign of carrier conducts, the coefficient depends on how the relaxation time changes with energy, and not on its length. The second set of values has scattering in proportion to the density of states, which in doped crystals missed measurements by more, nearly always falling short, and sometimes had the wrong sign.", "Doping only moves the Fermi level in the static crystal's bands, which is crude at 10²¹ per cm³. Phonon drag and polarons are left out, and whether the crystal can be so doped or so heated isn't calculated.", "The remaining notes are on the crystal's structure and ground state.", "The gap of an oxide of Zn, Cd, In or tetravalent Sn in r²SCAN is often half the real one.", "With spin–orbit coupling a gap in r²SCAN is usually too narrow, so it needn't be nearer the real one than the gap without."], "caution": "Some of these results are doubtful; see the notes after them.", "values": {"net_doping_per_cm3": [1e+18, 1e+19, 1e+20, 1e+21], "seebeck_coefficient_microvolt_per_K": {"300 K": [696, 498, 306, 141], "600 K": [781, 583, 385, 191], "900 K": [813, 615, 416, 218]}, "seebeck_coefficient_with_scattering_by_density_of_states_microvolt_per_K": {"300 K": [588, 391, 206, 93], "600 K": [728, 530, 335, 163], "900 K": [776, 585, 388, 198]}, "seebeck_coefficient_by_axis_microvolt_per_K": {"a": {"300 K": [704, 507, 316, 150], "600 K": [788, 589, 391, 195], "900 K": [815, 616, 418, 218]}, "b": {"300 K": [694, 496, 304, 137], "600 K": [779, 581, 383, 189], "900 K": [813, 615, 417, 219]}, "c": {"300 K": [662, 465, 272, 105], "600 K": [754, 556, 359, 170], "900 K": [802, 604, 406, 213]}}, "conductivity_over_relaxation_time_1e18_per_ohm_m_s": {"300 K": [0.013, 0.13, 1.2, 11], "600 K": [0.0098, 0.098, 0.97, 9.0], "900 K": [0.0082, 0.082, 0.82, 7.8]}, "conductivity_over_relaxation_time_by_axis_1e18_per_ohm_m_s": {"a": {"300 K": [0.02, 0.2, 2.0, 18], "600 K": [0.017, 0.17, 1.6, 16], "900 K": [0.014, 0.14, 1.4, 13]}, "b": {"300 K": [0.013, 0.13, 1.3, 11], "600 K": [0.01, 0.1, 0.99, 9.2], "900 K": [0.0084, 0.084, 0.84, 7.9]}, "c": {"300 K": [0.0047, 0.046, 0.44, 3.0], "600 K": [0.0027, 0.027, 0.27, 2.3], "900 K": [0.0021, 0.021, 0.21, 1.9]}}, "undoped_seebeck_coefficient_microvolt_per_K": {"900 K": -769}, "undoped_seebeck_coefficient_with_scattering_by_density_of_states_microvolt_per_K": {"900 K": -949}, "undoped_seebeck_coefficient_by_axis_microvolt_per_K": {"a": {"900 K": -668}, "b": {"900 K": -730}, "c": {"900 K": -943}}, "undoped_conductivity_over_relaxation_time_1e18_per_ohm_m_s": {"900 K": 0.00022}, "undoped_conductivity_over_relaxation_time_by_axis_1e18_per_ohm_m_s": {"a": {"900 K": 0.00027}, "b": {"900 K": 0.0002}, "c": {"900 K": 0.0002}}, "undoped_carriers_of_each_sign_per_cm3": {"900 K": 2800000000000000.0}, "fermi_level_below_the_valence_band_top_eV": {"300 K": [-0.13, -0.07, -0.01, 0.07], "600 K": [-0.34, -0.22, -0.1, 0.03], "900 K": [-0.57, -0.39, -0.21, -0.02]}, "conductivity_mass_in_electron_masses": {"300 K": [2.2, 2.2, 2.3, 2.7], "600 K": [2.9, 2.9, 2.9, 3.1], "900 K": [3.4, 3.4, 3.4, 3.6]}, "seebeck_mass_in_electron_masses": {"300 K": [4.8, 4.8, 5.0, 5.6], "600 K": [4.7, 4.7, 4.6, 4.4], "900 K": [4.0, 4.0, 3.9, 3.7]}, "highest_power_factor_over_relaxation_time_1e10_W_per_m_K2_s": {"300 K": 21, "600 K": 33, "900 K": 37}, "doping_at_that_power_factor_per_cm3": {"300 K": 9e+20, "600 K": 1e+21, "900 K": 1e+21}, "seebeck_coefficient_at_that_power_factor_microvolt_per_K": {"300 K": 149, "600 K": 191, "900 K": 218}, "gap_of_these_bands_eV": 1.74}, "structure": {"cell": {"a": 5.505, "b": 5.458, "c": 10.388}, "sites": [["Bi", "4d", 0.25, 0, 0.1107], ["In", "4e", 0.25, 0.5, 0.3727], ["O", "4c", 0, 0.3342, 0.25], ["O", "8f", 0.059, 0.2286, 0.9669]], "relaxed_in": "r²SCAN", "starting_structure": "a calculated one from the Alexandria database"}, "ground_state": {"method": "r²SCAN", "program": "dft", "energy_above_hull_meV_per_atom": 70, "magnetic_order": "none"}, "notes_on_the_results": {"notes": ["The bands have a gap of 1.74 eV, against a gap of 1.86 eV without spin–orbit coupling.", "Within 0.3 eV of their top, the valence bands have maxima at the zone-boundary point k = (0, 0.5, 0) (one valley), at a point near k = (0.4, 0, 0) (2 valleys, 0.02 eV lower), at the zone-boundary point k = (0, 0.5, 0) (one valley, 0.06 eV lower), at a point near k = (0.36, 0.07, 0.5) (2 valleys, 0.19 eV lower) and further off at other points. Here k is in the reciprocal axes of the conventional cell. Valleys with a barrier of under 15 meV between them count as one. Where two bands cross, the interpolation can make the crossing look like a valley.", "The sums count the calculated bands' states within 1.2 eV of the band edges, with BoltzTraP2's limit on the Fermi function's argument (fd._FD_XMAX) set to 60. For the second set, our script finds the mean squared velocity at each energy in bins of 0.005 meV, on up to eight randomly shifted k-meshes.", "BoltzTraP2 interpolated the bands from 365 k-points that symmetry leaves distinct, and misses further points near the edges by about 2 meV. The crystal's lattice planes lie up to 10.4 Å apart, so each k-point near a band edge was put on a line of 12 across the zone, at right angles to those planes. As a check, the sums were repeated with lines of half as many, and with a Fourier series that is smoother from one line to the next, each time with other random shifts. That changes the given tables of Seebeck coefficients and conductivities by 3% or less, with a coefficient's size taken as at least 86 μV/K and at most 500.", "The undoped values hang on the gap, and the coefficient above all on the assumption that electrons and holes have the same relaxation time. At 900 K they hold only for a perfect crystal, since a real one's defects can outnumber so few carriers. At 300 and 600 K so few carriers cross the gap that they aren't given.", "The highest power factor is sought among the dopings of 10¹⁷ to 10²¹ per cm³ that give the coefficient the carriers' own sign, and leave the Fermi level within 0.5 eV of the gap. At 600 and 900 K it is still rising at one of those limits.", "The remaining notes are on the crystal's structure and ground state.", "Another structure of this formula, one from the Materials Project in space group Pna2_1, lies 42 meV per atom below the crystal."]}, "run_times": {"this_property": ["r²SCAN+SOC single point with band energies, 3 runs (20 atoms, 36 k-points): from 39 s (bands at 36 k-points) to 84 s (bands at 124 k-points) on 16 vCPUs (Intel Xeon), summing to 2.7 min.", "r²SCAN+SOC single point with band energies (20 atoms, 36 k-points, bands at 207 k-points): 4.3 min on 16 vCPUs (Intel Xeon).", "BoltzTraP2, band interpolation and Boltzmann transport, 3 runs (20 atoms, 8 bands): from 9 s (238 irreducible k-points) to 11 s (365 irreducible k-points) on 4 vCPUs (Intel Xeon), summing to 30 s.", "BoltzTraP2, band interpolation and search for valleys (20 atoms, 8 bands, 164 irreducible k-points): 3 s on 4 vCPUs (Intel Xeon).", "Together these used 1.9 vCPU-hours."]}}